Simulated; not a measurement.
{"formula": "Sr2MnGaO5", "space_group": "Ima2", "property": "spontaneous polarisation and its reversal", "method": {"name": "r²SCAN+U (U = 1.7 eV on Mn), by the Berry phase along a path from a relaxed non-polar structure, at 0 K", "program": "The DFT code, with our own scripts for that structure, the path, the branch and the barrier", "known_error": "In our tests on 22 ferroelectric phases, the polarisation at 0 K was typically 28% from the one measured at finite temperature and usually too high, by half or more in all five with barriers under 5 meV per atom. At worst it was 6.6 times the measured one in SrBi₂Ta₂O₉ and 3.5 times in Sn₂P₂S₆, or 1.9 and 2.3 times other published values, which we took up only after seeing those misses. No measurement tests the barrier or the field."}, "notes": ["The polarisation is the change from the reference, a non-polar structure halfway to the reversed crystal, on the one branch that the Berry phase follows over 6 points of a path from there to the crystal, which are interpolated and not relaxed. It is the charge that this route carries, and one that moves other atoms, or turns whole molecules, can give another size or the opposite sign.", "The shifts of the crystal's sites run from the reference to the crystal, and are measured from the mean of the O atoms.", "The reference is the top of the path. Another route could be easier.", "References were sought only in the crystal's primitive cell. An antipolar order that needs a larger cell wasn't tried, and could lie far lower, even below the crystal.", "The remaining notes are on the crystal's structure and ground state.", "In our tests on oxides, the gap in r²SCAN with a U missed measured ones by 0.5 eV on average, and was about as often too wide as too narrow.", "r²SCAN+U can choose the wrong magnetic order, or give one to a crystal that really has none."], "caution": "Some of these results are doubtful; see the notes after them.", "structure": {"cell": {"a": 16.329, "b": 5.498, "c": 5.355}, "sites": [["Sr", "8c", 0.1121, 0.0135, 0], ["Mn", "4a", 0, 0, 0.4973], ["Ga", "4b", 0.25, 0.5695, 0.04], ["O", "4b", 0.25, 0.6222, 0.3882], ["O", "8c", 0.0049, 0.7484, 0.2483], ["O", "8c", 0.1457, 0.0422, 0.4804]], "relaxed_in": "r²SCAN+U (U = 1.7 eV on Mn)", "starting_structure": "a calculated one from the Materials Project"}, "values": {"spontaneous_polarisation_μC_per_cm2": 30.8, "switching_barrier_upper_bound_meV_per_atom": 65.3, "polar_well_depth_upper_bound_meV_per_atom": null, "ideal_switching_field_upper_bound_MV_per_cm": null, "its_components_along_the_axes_μC_per_cm2": {"c": 30.8}, "quanta_between_branches_μC_per_cm2": {"c": 35.7}, "shifts_along_the_polarisation_Å": {"Sr": 0.17, "Mn": 0.15, "Ga": 0.38, "O1": -0.43, "O2": 0.16, "O3": 0.06}, "reference_band_gap_eV": 1.6, "reference_energy_above_the_crystal_meV_per_atom": null, "reference_structure": {"space_group": "Imma", "cell": {"a": 5.254, "b": 16.598, "c": 5.502}, "sites": [["Sr", "8h", 0, 0.1119, 0.4863], ["Mn", "4a", 0, 0, 0], ["Ga", "4e", 0, 0.25, 0.9292], ["O", "4e", 0, 0.25, 0.5978], ["O", "8g", 0.25, 0.5039, 0.25], ["O", "8h", 0, 0.1462, 0.0351]]}}, "ground_state": {"method": "r²SCAN+U", "program": "dft", "energy_above_hull_meV_per_atom": 0, "magnetic_order": "antiferromagnetic"}, "notes_on_the_results": {"notes": ["Relaxed with its symmetry held, the reference came out 65.3 meV per atom above the crystal. It is given with its own axes, origin and order of sites.", "The ideal field, which is too unsure to be given as a value, came out as 39.9 MV/cm, from the path's steepest slope of the energy against the polarisation, with the whole crystal turning over at once. Real crystals switch at far lower fields, by moving the walls between domains, if they don't break down first.", "The path has a gap at every point that was calculated.", "Another reference, in space group P4/mmm, lies 180 meV per atom above the crystal. Its unrelaxed path's barrier is 180 meV per atom. It gives the same polarisation.", "With a U this crystal's electrons have several states, which weren't searched again in the reference. That could therefore lie lower, so its energy, the well's depth and the field aren't given as values. Where a reference slides back into the crystal, it is relaxed again from a symmetric filling of the orbitals, which can leave it tens of meV per atom too high.", "The remaining notes are on the crystal's structure and ground state.", "The crystal's relaxation began in space group C2 with 18 atoms in the primitive cell, and ended within 0.03 Å of the higher symmetry of space group Ima2.", "Against the structure on which the magnetic orders were first compared, the lowest one's relaxation strains the crystal by up to 2.2% and shifts atoms by up to 0.06 Å."]}, "run_times": {"this_property": ["r²SCAN+U relaxation, 2 runs (18 atoms, 36 k-points, spin-polarised): 16 s (6 steps) and 21 s (9 steps) on 16 vCPUs (AMD EPYC).", "r²SCAN+U single point (18 atoms, 147 k-points, spin-polarised): 17 s on 16 vCPUs (AMD EPYC).", "r²SCAN+U single point (18 atoms, 147 k-points, spin-polarised): 47 s on 4 vCPUs (Intel Xeon).", "r²SCAN+U single point with band energies, 3 runs (18 atoms, 147 k-points, spin-polarised): from 22 s (bands at 11 k-points) to 27 s (bands at 89 k-points) on 16 vCPUs (AMD EPYC), summing to 71 s.", "r²SCAN+U single point with band energies (18 atoms, 147 k-points, bands at 3 k-points, spin-polarised): 48 s on 4 vCPUs (Intel Xeon).", "r²SCAN+U single point with Berry-phase polarisation, 11 runs (18 atoms, 5×5×5 k-mesh, spin-polarised): 14 to 37 s each on 16 vCPUs, summing to 4.2 min.", "r²SCAN+U single point with Berry-phase polarisation (18 atoms, 5×5×5 k-mesh, spin-polarised): 43 s on 4 vCPUs (Intel Xeon).", "Together these used 1.8 vCPU-hours."]}}